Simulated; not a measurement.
{"formula": "CaGeO3", "space_group": "P-1", "property": "surface energy and band edges", "of": {"face": "(0 1 -1)", "termination": "O, with 2 O at 0.12 Å beneath it as cut"}, "method": {"name": "r²SCAN on a slab, with HSE06 for the band edges that are marked so", "program": "dft", "known_error": "In our tests on ten faces, ionisation energies were on average 0.4 eV off in HSE06 and 0.8 in r²SCAN, and up to 1.1 and 1.7 too low (MgO), and seven faces' affinities 0.3 and 0.4 eV off on average, and up to 0.9 and 1.2; the surface energy is untested."}, "notes": ["The band edges are the crystal's own, and leave out the face's states in the gap.", "The cut breaks 8.5 Ca–O (2.31 to 2.43 Å) and 2.8 Ge–O (1.80 Å) bonds per nm², for the two new faces together.", "The slab is bare and stoichiometric. A learned potential (PET-OMat) chose its cut and starting positions, from which r²SCAN relaxed it, with its middle held. A reconstruction may have been missed.", "The remaining notes are on the crystal's structure and ground state.", "A real form can lie above another if it is made at high pressure or temperature. DFT can also misrank two forms, as r²SCAN puts rutile above anatase, and hcp Co above bcc.", "The gap in r²SCAN is typically 20 to 30% too narrow, by our tests."], "caution": "Some of these results are doubtful; see the notes after them.", "values": {"surface_energy_J_per_m2": 1.05, "ionisation_energy_eV": 7.43, "electron_affinity_eV": 3.15, "ionisation_energy_hse06_eV": 8.24, "electron_affinity_hse06_eV": 2.82, "gap_at_face_eV": 2.46, "filled_surface_states_above_valence_top_eV": 1.41, "empty_surface_states_below_conduction_bottom_eV": 0.41, "tensile_surface_stress_averaged_over_directions_N_per_m": 0.8, "outer_atoms_move_out_from_slab_middle_A": {"O": -0.07}}, "structure": {"cell": {"a": 7.301, "b": 7.543, "c": 8.135, "alpha": 103.48, "beta": 94.7, "gamma": 90.12}, "sites": [["Ca", "2i", 0.0305, 0.2536, 0.0123], ["Ca", "2i", 0.2586, 0.9269, 0.7078], ["Ca", "2i", 0.2614, 0.4261, 0.7085], ["Ge", "2i", 0.222, 0.5558, 0.3223], ["Ge", "2i", 0.225, 0.1063, 0.3184], ["Ge", "2i", 0.4464, 0.7739, 0.0947], ["O", "2i", 0.0259, 0.5736, 0.192], ["O", "2i", 0.0278, 0.0238, 0.1884], ["O", "2i", 0.2252, 0.6373, 0.538], ["O", "2i", 0.2306, 0.1268, 0.5321], ["O", "2i", 0.2589, 0.3197, 0.2707], ["O", "2i", 0.289, 0.7257, 0.9195], ["O", "2i", 0.3167, 0.2291, 0.9039], ["O", "2i", 0.4185, 0.6295, 0.2387], ["O", "2i", 0.421, 0.9971, 0.2261]], "relaxed_in": "r²SCAN", "starting_structure": "a measured one from the Crystallography Open Database", "slab": {"atoms": 90, "thickness_A": 18.4, "surface_cell": {"a": 7.3, "b": 9.72, "gamma": 86.0}}}, "ground_state": {"method": "r²SCAN", "program": "dft", "energy_above_hull_meV_per_atom": 12, "magnetic_order": "none"}, "notes_on_the_results": {"notes": ["Those states suggest that broken Ge–O bonds are left dangling, and a face that rebonds can have a far lower energy and other band edges.", "Another cut of this face gives 1.01 J/m².", "The remaining notes are on the crystal's structure and ground state.", "The crystal lies 12 meV per atom above another structure of this formula, one from the Materials Project in space group I4_1/a."]}, "run_times": {"this_property": ["The learned potential PET-OMat, first guess at the structure, which DFT may not use (30 atoms): 15 s on 4 vCPUs (Intel Xeon).", "The learned potential PET-OMat, screening and relaxations of candidate slabs, 4 runs: from 4.2 min (at most 128 atoms, 1 face) to 17 min (at most 128 atoms, 13 faces) on 16 vCPUs, summing to 34 min.", "r²SCAN relaxation in a fixed cell, 8 runs (cell with vacuum): from 3.0 min (60 atoms, 9 k-points, 7 steps) to 12 min (90 atoms, 9 k-points, 8 steps) on 16 vCPUs, summing to 49 min.", "r²SCAN single point, 15 runs: from 9 s (30 atoms, 36 k-points) to 2.3 min (90 atoms, 9 k-points, cell with vacuum) on 16 vCPUs, summing to 11 min.", "r²SCAN single point with band energies, 5 runs: from 10 s (30 atoms, 3×3×3 k-mesh, bands at 1 k-point) to 3.7 min (90 atoms, 9 k-points, bands at 17 k-points, cell with vacuum) on 16 vCPUs (AMD EPYC), summing to 13 min.", "r²SCAN single point with band energies (30 atoms, 18 k-points, bands at 1 k-point): 56 s on 4 vCPUs (Intel Xeon).", "HSE06 single point with band energies (30 atoms, 18 k-points, bands at 1 k-point): 2.8 min on 16 vCPUs (AMD EPYC).", "HSE06 single point, 4 runs (60 atoms, 4 k-points, cell with vacuum): 43 min to 2.4 h each on 16 vCPUs, summing to 4.8 h.", "Together these used 106 vCPU-hours.", "These runs were for 4 cuts of its faces together."]}}